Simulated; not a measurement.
{"formula": "Mg2NbNi3Sb3", "space_group": "Cc", "property": "band gap under pressure", "method": {"name": "r²SCAN, from cells of slightly less and more volume with the shape and atoms relaxed, at 0 K", "program": "dft", "known_error": "In our tests of r²SCAN on nine mostly stiff crystals without moments, the gap's dE/d ln V was on average 1.0 eV from the measured one and its dE/dP 7 meV per GPa, though a soft crystal's error per GPa can be many times that."}, "notes": ["The slopes leave out spin–orbit coupling, which can change them."], "caution": "Some of these results are doubtful; see the notes after them.", "structure": {"cell": {"a": 7.361, "b": 12.738, "c": 7.344, "beta": 109.42}, "sites": [["Mg", "4a", 0, 0.0835, 0], ["Mg", "4a", 0.0048, 0.2507, 0.5004], ["Nb", "4a", 0.0059, 0.4169, 0.004], ["Ni", "4a", 0.3628, 0.4162, 0.1212], ["Ni", "4a", 0.3844, 0.2416, 0.6216], ["Ni", "4a", 0.3881, 0.0762, 0.1369], ["Sb", "4a", 0.2465, 0.0839, 0.7541], ["Sb", "4a", 0.2548, 0.2477, 0.2506], ["Sb", "4a", 0.258, 0.4131, 0.7489]], "relaxed_in": "r²SCAN", "starting_structure": "a calculated one from the Open Quantum Materials Database"}, "values": {"gap_slope_with_pressure_meV_per_GPa": 0.4, "gap_slope_with_log_volume_eV": -0.04, "least_direct_gap_slope_with_log_volume_eV": -0.04, "hydrostatic_bulk_modulus_GPa": 111}, "ground_state": {"method": "r²SCAN", "program": "dft", "energy_above_hull_meV_per_atom": 0, "band_gap_eV": 0.52, "band_gap_with_spin_orbit_eV": 0.52, "magnetic_order": "none"}, "notes_on_the_results": {"notes": ["With 2% less and more volume (steps of 0.02 in ln V), and the shape and atoms relaxed, the pressure changes by +2.33 and −2.11 GPa, which is a bulk modulus of 111 GPa. Each 1% of volume changes a by 0.34%, b by 0.33% and c by 0.33%, and the angles too.", "The r²SCAN gap changes by 0 meV when squeezed and by −1 meV when stretched, so dE/d ln V is −0.04 eV and dE/dP is 0.4 meV per GPa.", "The gap stays direct, so the least direct gap has nearly the same slope.", "A slope of under 1 eV in the volume is within the method's error, so even its sign is unsure.", "The remaining notes are on the crystal's structure and ground state.", "Without spin–orbit coupling, a narrow gap in r²SCAN of a compound of Sb, Te, Hg or Tl can be too wide as well as too narrow."]}, "run_times": {"this_property": ["r²SCAN relaxation in a fixed cell, 7 runs (18 atoms, 5×5×5 k-mesh): from 15 s (1 step) to 93 s (4 steps) on 16 vCPUs (AMD EPYC), summing to 4.7 min.", "r²SCAN single point with band energies, 3 runs (18 atoms, 80 k-points, bands at 25 k-points): 16 to 19 s each on 16 vCPUs (AMD EPYC), summing to 54 s.", "Together these used 89 vCPU-minutes."]}}